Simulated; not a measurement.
{"formula": "Zr4SnSbN2", "space_group": "P-6m2", "property": "orbital make-up of the electronic states", "method": {"name": "r²SCAN, with Löwdin's projections of the states", "program": "our DFT code", "known_error": "In our tests on 61 crystals, our DFT code and VASP agreed within 0.05 eV on a centre and 1 point on a share nine times in ten, but another choice of orbitals often changes a share by 10 to 60% of itself, and typically moves a centre by 0.1 eV, or by 0.3 for an early metal's d and 0.7 for a metal's p."}, "notes": ["Our DFT code projects the states on free atoms' orbitals, made orthogonal by Löwdin's method, and our own script averages over energy, so counts and shares are approximate.", "A shell's centre is the mean energy of the middle 80% of its filled states, over all its element's atoms, and its marks are the means around their 10% and 90% points. Its count includes its share of the bonds, so a formally empty shell has one too.", "What a shell has below the lowest energy that is counted, as in the 2s bands of N, O and F, is left out, so its count can be short.", "Energies are from the Fermi level, and states are counted down to −12 eV, or −17 for Sn 5s and Sb 5s. A shell may have gaps between its marks, so its centre is a mean and needn't be a level. Weight in a distant band can pull a mark far out, and the centre too.", "Densities of states are of both spins, and are converged to about 5%, except beside narrow peaks and in dips. Those at the Fermi level are averaged over about 0.1 eV, so beside a steep edge they take in its tail.", "The rest of the states lies in shells that aren't named, such as most elements' outer s, or in no orbital, as between the atoms. Most metals' empty p shells aren't projected on, so their neighbours' counts and shares take in part of that weight.", "These states are calculated without spin–orbit coupling, which would split Sb 5p and Sn 5p."], "structure": {"cell": {"a": 3.403, "c": 13.896}, "sites": [["Zr", "2g", 0, 0, 0.3412], ["Zr", "2h", "1/3", "2/3", 0.1695], ["Sn", "1a", 0, 0, 0], ["Sb", "1d", "1/3", "2/3", 0.5], ["N", "2i", "2/3", "1/3", 0.2547]], "relaxed_in": "r²SCAN", "starting_structure": "a calculated one from the Open Quantum Materials Database"}, "values": {"filled_shells": {"Zr 4d": {"electrons_per_atom": 2.9, "centre_eV": -3.01, "lower_mark_eV": -6.2, "upper_mark_eV": -0.4}, "Sn 5s": {"electrons_per_atom": 1.4, "centre_eV": -7.83, "lower_mark_eV": -10.0, "upper_mark_eV": -4.2}, "Sn 5p": {"electrons_per_atom": 2.8, "centre_eV": -3.11, "lower_mark_eV": -6.8, "upper_mark_eV": -1.1}, "Sb 5s": {"electrons_per_atom": 1.5, "centre_eV": -10.08, "lower_mark_eV": -11.7, "upper_mark_eV": -6.5}, "Sb 5p": {"electrons_per_atom": 3.5, "centre_eV": -3.49, "lower_mark_eV": -6.3, "upper_mark_eV": -0.7}, "N 2p": {"electrons_per_atom": 4.0, "centre_eV": -5.37, "lower_mark_eV": -6.2, "upper_mark_eV": -4.2}}, "states_at_the_fermi_level_per_eV_per_atom": 0.51, "mean_states_per_eV_per_atom_in_ranges_from_the_fermi_level": {"−1.5 to 0 eV": 0.4, "−0.3 to 0 eV": 0.49, "0 to 0.3 eV": 0.49, "0 to 1.5 eV": 0.53}, "shares_at_the_fermi_level_percent": {"Zr 4d": 80, "Sn 5p": 6, "Sb 5p": 6, "N 2p": 4, "Sn 5s": 1, "the rest": 4}, "states_at_the_fermi_level_per_eV_per_atom_of_its_element": {"Zr 4d": 0.82, "Sn 5s": 0.03, "Sn 5p": 0.25, "Sb 5s": 0.015, "Sb 5p": 0.23, "N 2p": 0.077}}, "ground_state": {"method": "r²SCAN", "program": "our DFT code", "energy_above_hull_meV_per_atom": 114, "magnetic_order": "none"}, "notes_on_the_results": {"notes": ["Within 1.5 eV of the Fermi level the density of states, per eV and atom and averaged over about 0.1 eV, is highest (0.69) at +1.20 eV. Within 1.5 eV of the Fermi level it is lowest (0.27) at the lower end of that range."]}, "run_times": {"this_property": ["Our DFT code, r²SCAN single point with density of states (8 atoms, 432 k-points, 2,420-point k-mesh for the density of states): 35 s on 4 vCPUs (AMD EPYC)."]}}